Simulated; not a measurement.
{"formula": "SmCrB4", "space_group": "Pbam", "property": "altermagnetism and spin splitting", "method": {"name": "r²SCAN", "program": "our DFT code", "known_error": "Its classing of a given order agreed with a second analysis for all 137 antiferromagnets in our tests, so it is as sure as the calculated order and structure."}, "notes": ["In the calculated order, spins are opposed in all of the Cr–Cr pairs at 2.44 Å and in none at 3.52 Å. The real crystal's pattern can be another.", "The class leaves out the moments of the 4f electrons that are held in the core, and so holds only while those have no order of their own.", "The remaining notes are on the crystal's structure and ground state.", "Sm is calculated as trivalent, with its 4f electrons held in the core, so their moment and levels are left out. Its PAW file is pslibrary's, regenerated with an added f projector that was set by agreement with VASP.", "r²SCAN can give a metal moments that are too large, or that the real one lacks, and can choose the wrong order."], "values": {"is_altermagnet_without_4f_moments": false, "largest_spin_moment_within_a_sphere_without_4f_moments_μB": 1.77, "best_other_order_less_best_altermagnet_meV_per_magnetic_atom": -225}, "structure": {"cell": {"a": 6.007, "b": 11.62, "c": 3.521}, "sites": [["Sm", "4g", 0.1228, 0.1515, 0], ["Cr", "4g", 0.1252, 0.4176, 0], ["B", "4h", 0.0254, 0.6894, 0.5], ["B", "4h", 0.112, 0.5457, 0.5], ["B", "4h", 0.14, 0.9675, 0.5], ["B", "4h", 0.2206, 0.8163, 0.5]], "relaxed_in": "r²SCAN", "starting_structure": "a calculated one from the Materials Project"}, "ground_state": {"method": "r²SCAN", "program": "our DFT code", "energy_above_hull_meV_per_atom": 0, "magnetic_order_without_4f_moments": "antiferromagnetic"}, "notes_on_the_results": {"notes": ["It isn't an altermagnet, since an inversion takes one spin's atoms to the other's, which makes the two spins' bands the same at every k-point. Of the orders that were searched, the best altermagnet lies 225 meV per Cr higher. That compares the best order of each sort on the structure and k-points of the search's rougher runs, and so leaves out what each gains by relaxing."]}}